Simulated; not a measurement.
{"series": "XPS lines: the dangling bonds of one stack, in a stack of SiO₂ on squeezed Si(001)", "what_changes": "its site. The atom with the hole differs too, as each member says", "about": "These values are gathered from the members' own records, and the series may have further members that aren't given here. A pair of members is compared in the methods that have both. The methods disagree on it if two put it in opposite orders, each by more than any stated margin, and it's otherwise too close to tell if one is within that margin. Signs are counted likewise. A percentage is null where the mean size is within the margin. Agreement between methods doesn't show that they're right.", "quantities": [{"quantity": "the change that the defect makes in an atom's O 1s binding energy, in eV, with the defect in charge −1", "methods_and_checks": ["XPS binding energies by ΔSCF in VASP 6.6.1, with plane waves to 420 eV and PAW potentials, in the screened hybrid HSE06, the meta-GGA r²SCAN and the GGA PBEsol, each self-consistent. A binding energy is the total energy with one core electron taken from one atom, less the ground state's, with the atoms held. The valence electrons relax about the hole. The hole is spherical and has no spin, and the other core electrons are frozen, so there are no multiplets, spin–orbit splittings, satellites or widths. The structures were relaxed beforehand in our DFT code's HSE06. The runs have the one k-point (¼, ¼, ¼). The electron leaves the cell, and the hole's periodic images are removed by this study's own solution of Komsa and Pasquarello's model, with the layers' calculated optical permittivities. That leaves a lone hole at its nearest interface, with the thick layer on each side going on for ever, and with any layer of under 8.5 Å between them as it is. No layer has free carriers. The defect has the lowest form that a search found near its site, from starts that were built by rule or proposed by learned potentials. It's named as it was built, and its bonds show what it became. Only a few of the added and near atoms have a hole. Most near ones were picked for a bond to an added atom or for the largest change of their potential in our DFT code, so they aren't typical. Each charge has the spin that a search for lower electronic states found in our DFT code, and keeps it with the hole. Of the charges that stayed at the defect, those given are up to three that HSE06 has lowest as the Fermi level crosses the gap of Si, with the one at its top, and the neutral one of a bare O vacancy. None under −4 was tried, and those over +4 only for some impurities and added protons. The defect's own images are removed by that model too, with static permittivities, and its cell is lined up with the clean stack at the far atoms. Each binding energy is calculated as a difference from the same line in a gas, and put on an absolute scale by the measured O 1s at 539.9 eV in H₂O (as given in Huang, J. Chem. Theory Comput., 20, 7990, 2024). A shift uses no measured value. The valence edge of Si is its bulk's, at the layer's middle in the clean stack, in each functional's own bands, and a crystal's includes spin–orbit coupling. Its distance from this cell's last filled level is our DFT code's, with r²SCAN's for PBEsol. A measurement from the Fermi level is higher by that level's height over the edge. Against measurements, this study's HSE06 values (r²SCAN's at metals) were off on average by 0.32 eV (28.4%) in 55 shifts of atoms at interfaces or defects (with the right sign in 50 of the 51 of 0.3 eV or more), 0.33 eV (12.1%) in 16 shifts between layers (with the right sign in 16 of the 16 of 0.3 eV or more) and 0.42 eV (42% of a typical shift of 1 eV) in 38 lines counted from another element's or from a metal's Fermi level. Our marks are 25% with nine right signs in ten for each of the first two groups, and 0.5 eV for the third. By those, the first misses. Without GeO₂'s values, whose miss led us to change Ge's PAW file, the first group was 0.29 eV (26.6%) off, and the first misses. 49 more measured values have no calculated one. A measured peak's assignment to a bonding is itself often inferred, and some were measured on another shell, as Ga's and Ge's 3d. Of the shifts in the first two groups, O's 12 were 0.50 eV (32.1%) off. As a test of the frozen core, HSE06's shifts between gas molecules were set against all-electron ΔSCF in PySCF: O 1s was, on average over 15 shifts, 0.02 eV (1%) off. Each value is one atom's, in one small model, and atoms of one bonding differ by a few tenths of an eV in a glass. The core is frozen but for the hole."], "members": [{"member": "a dangling bond on O, backed by one Si (built at H115), 5.4 Å into the amorphous SiO₂ from interface 1: O114, 0.0 Å from the defect's centre, with bonds to one Si", "HSE06": -5.33, "r²SCAN": -5.27, "PBEsol": -5.03}, {"member": "a dangling bond on Si, backed by three Si (a centre of the Pb family) (built at H106), 0.7 Å into the Si from interface 1: O174, 3.1 Å from the defect's centre, with bonds to two Si", "HSE06": -0.69, "r²SCAN": -0.67, "PBEsol": -0.59}, {"member": "a dangling bond on Si, backed by three Si (built at H110), 0.5 Å into the Si from interface 2: O185, 3.3 Å from the defect's centre, with bonds to two Si", "HSE06": -0.58, "r²SCAN": -0.56, "PBEsol": -0.47}], "agreement": {"margin": 0.1, "all methods": {"on_each_member's_sign": {"agree": 3, "disagree": 0}, "on_each_pair's_order": {"agree": 3, "disagree": 0}}, "r²SCAN against HSE06": {"on_each_member's_sign": {"agree": 3, "disagree": 0}, "on_each_pair's_order": {"agree": 3, "disagree": 0}, "mean_difference": 0.0333, "mean_absolute_difference_as_percent_of_the_mean_size": 1.5, "mean_absolute_difference_in_changes_between_members_as_percent_of_their_mean_size": 0.8}, "PBEsol against HSE06": {"on_each_member's_sign": {"agree": 3, "disagree": 0}, "on_each_pair's_order": {"agree": 3, "disagree": 0}, "mean_difference": 0.17, "mean_absolute_difference_as_percent_of_the_mean_size": 7.7, "mean_absolute_difference_in_changes_between_members_as_percent_of_their_mean_size": 4.2}}}, {"quantity": "the change that the defect makes in an atom's Si 2p binding energy, in eV, with the defect in charge −1", "methods_and_checks": ["XPS binding energies by ΔSCF in VASP 6.6.1, with plane waves to 420 eV and PAW potentials, in the screened hybrid HSE06, the meta-GGA r²SCAN and the GGA PBEsol, each self-consistent. A binding energy is the total energy with one core electron taken from one atom, less the ground state's, with the atoms held. The valence electrons relax about the hole. The hole is spherical and has no spin, and the other core electrons are frozen, so there are no multiplets, spin–orbit splittings, satellites or widths. The structures were relaxed beforehand in our DFT code's HSE06. The runs have the one k-point (¼, ¼, ¼). The electron leaves the cell, and the hole's periodic images are removed by this study's own solution of Komsa and Pasquarello's model, with the layers' calculated optical permittivities. That leaves a lone hole at its nearest interface, with the thick layer on each side going on for ever, and with any layer of under 8.5 Å between them as it is. No layer has free carriers. The defect has the lowest form that a search found near its site, from starts that were built by rule or proposed by learned potentials. It's named as it was built, and its bonds show what it became. Only a few of the added and near atoms have a hole. Most near ones were picked for a bond to an added atom or for the largest change of their potential in our DFT code, so they aren't typical. Each charge has the spin that a search for lower electronic states found in our DFT code, and keeps it with the hole. Of the charges that stayed at the defect, those given are up to three that HSE06 has lowest as the Fermi level crosses the gap of Si, with the one at its top, and the neutral one of a bare O vacancy. None under −4 was tried, and those over +4 only for some impurities and added protons. The defect's own images are removed by that model too, with static permittivities, and its cell is lined up with the clean stack at the far atoms. Each binding energy is calculated as a difference from the same line in a gas, and put on an absolute scale by the measured Si 2p at 107.3 eV in SiH₄ (as given in Ozaki, arXiv:1607.05544, 2016). A shift uses no measured value. The valence edge of Si is its bulk's, at the layer's middle in the clean stack, in each functional's own bands, and a crystal's includes spin–orbit coupling. Its distance from this cell's last filled level is our DFT code's, with r²SCAN's for PBEsol. A measurement from the Fermi level is higher by that level's height over the edge. Against measurements, this study's HSE06 values (r²SCAN's at metals) were off on average by 0.32 eV (28.4%) in 55 shifts of atoms at interfaces or defects (with the right sign in 50 of the 51 of 0.3 eV or more), 0.33 eV (12.1%) in 16 shifts between layers (with the right sign in 16 of the 16 of 0.3 eV or more) and 0.42 eV (42% of a typical shift of 1 eV) in 38 lines counted from another element's or from a metal's Fermi level. Our marks are 25% with nine right signs in ten for each of the first two groups, and 0.5 eV for the third. By those, the first misses. Without GeO₂'s values, whose miss led us to change Ge's PAW file, the first group was 0.29 eV (26.6%) off, and the first misses. 49 more measured values have no calculated one. A measured peak's assignment to a bonding is itself often inferred, and some were measured on another shell, as Ga's and Ge's 3d. Of the shifts in the first two groups, Si's 36 were 0.20 eV (10.8%) off. As a test of the frozen core, HSE06's shifts between gas molecules were set against all-electron ΔSCF in PySCF: Si 2p was, on average over 5 shifts, 0.26 eV (12%) too large. Each value is one atom's, in one small model, and atoms of one bonding differ by a few tenths of an eV in a glass. The core is frozen but for the hole."], "members": [{"member": "a dangling bond on O, backed by one Si (built at H115), 5.4 Å into the amorphous SiO₂ from interface 1: Si124, 1.5 Å from the defect's centre, with bonds to four O", "HSE06": -2.75, "r²SCAN": -2.72, "PBEsol": -2.61}, {"member": "a dangling bond on Si, backed by three Si (a centre of the Pb family) (built at H106), 0.7 Å into the Si from interface 1: Si100, 0.0 Å from the defect's centre, with bonds to three Si", "HSE06": -1.52, "r²SCAN": -1.5, "PBEsol": -1.28}, {"member": "a dangling bond on Si, backed by three Si (built at H110), 0.5 Å into the Si from interface 2: Si7, 0.0 Å from the defect's centre, with bonds to three Si", "HSE06": -1.56, "r²SCAN": -1.54, "PBEsol": -1.28}], "agreement": {"margin": 0.1, "all methods": {"on_each_member's_sign": {"agree": 3, "disagree": 0}, "on_each_pair's_order": {"agree": 2, "disagree": 0, "too_close_to_tell": 1}}, "r²SCAN against HSE06": {"on_each_member's_sign": {"agree": 3, "disagree": 0}, "on_each_pair's_order": {"agree": 2, "disagree": 0, "too_close_to_tell": 1}, "mean_difference": 0.0233, "mean_absolute_difference_as_percent_of_the_mean_size": 1.2, "mean_absolute_difference_in_changes_between_members_as_percent_of_their_mean_size": 0.8}, "PBEsol against HSE06": {"on_each_member's_sign": {"agree": 3, "disagree": 0}, "on_each_pair's_order": {"agree": 2, "disagree": 0, "too_close_to_tell": 1}, "mean_difference": 0.22, "mean_absolute_difference_as_percent_of_the_mean_size": 11.3, "mean_absolute_difference_in_changes_between_members_as_percent_of_their_mean_size": 11.4}}}, {"quantity": "the change that the defect makes in an atom's O 1s binding energy, in eV, with the defect in charge 0", "methods_and_checks": ["XPS binding energies by ΔSCF in VASP 6.6.1, with plane waves to 420 eV and PAW potentials, in the screened hybrid HSE06, the meta-GGA r²SCAN and the GGA PBEsol, each self-consistent. A binding energy is the total energy with one core electron taken from one atom, less the ground state's, with the atoms held. The valence electrons relax about the hole. The hole is spherical and has no spin, and the other core electrons are frozen, so there are no multiplets, spin–orbit splittings, satellites or widths. The structures were relaxed beforehand in our DFT code's HSE06. The runs have the one k-point (¼, ¼, ¼). The electron leaves the cell, and the hole's periodic images are removed by this study's own solution of Komsa and Pasquarello's model, with the layers' calculated optical permittivities. That leaves a lone hole at its nearest interface, with the thick layer on each side going on for ever, and with any layer of under 8.5 Å between them as it is. No layer has free carriers. The defect has the lowest form that a search found near its site, from starts that were built by rule or proposed by learned potentials. It's named as it was built, and its bonds show what it became. Only a few of the added and near atoms have a hole. Most near ones were picked for a bond to an added atom or for the largest change of their potential in our DFT code, so they aren't typical. Each charge has the spin that a search for lower electronic states found in our DFT code, and keeps it with the hole. Of the charges that stayed at the defect, those given are up to three that HSE06 has lowest as the Fermi level crosses the gap of Si, with the one at its top, and the neutral one of a bare O vacancy. None under −4 was tried, and those over +4 only for some impurities and added protons. The defect's own images are removed by that model too, with static permittivities, and its cell is lined up with the clean stack at the far atoms. Each binding energy is calculated as a difference from the same line in a gas, and put on an absolute scale by the measured O 1s at 539.9 eV in H₂O (as given in Huang, J. Chem. Theory Comput., 20, 7990, 2024). A shift uses no measured value. The valence edge of Si is its bulk's, at the layer's middle in the clean stack, in each functional's own bands, and a crystal's includes spin–orbit coupling. Its distance from this cell's last filled level is our DFT code's, with r²SCAN's for PBEsol. A measurement from the Fermi level is higher by that level's height over the edge. Against measurements, this study's HSE06 values (r²SCAN's at metals) were off on average by 0.32 eV (28.4%) in 55 shifts of atoms at interfaces or defects (with the right sign in 50 of the 51 of 0.3 eV or more), 0.33 eV (12.1%) in 16 shifts between layers (with the right sign in 16 of the 16 of 0.3 eV or more) and 0.42 eV (42% of a typical shift of 1 eV) in 38 lines counted from another element's or from a metal's Fermi level. Our marks are 25% with nine right signs in ten for each of the first two groups, and 0.5 eV for the third. By those, the first misses. Without GeO₂'s values, whose miss led us to change Ge's PAW file, the first group was 0.29 eV (26.6%) off, and the first misses. 49 more measured values have no calculated one. A measured peak's assignment to a bonding is itself often inferred, and some were measured on another shell, as Ga's and Ge's 3d. Of the shifts in the first two groups, O's 12 were 0.50 eV (32.1%) off. As a test of the frozen core, HSE06's shifts between gas molecules were set against all-electron ΔSCF in PySCF: O 1s was, on average over 15 shifts, 0.02 eV (1%) off. Each value is one atom's, in one small model, and atoms of one bonding differ by a few tenths of an eV in a glass. The core is frozen but for the hole."], "members": [{"member": "a dangling bond on Si, backed by three O (built at H113), 3.3 Å into the amorphous SiO₂ from interface 2: O151, 1.6 Å from the defect's centre, with bonds to two Si", "HSE06": -0.12}, {"member": "a dangling bond on Si, backed by three Si (a centre of the Pb family) (built at H106), 0.9 Å into the Si from interface 1: O174, 3.1 Å from the defect's centre, with bonds to two Si", "HSE06": -0.01, "r²SCAN": -0.04}, {"member": "a dangling bond on Si, backed by three Si (a model of the Pb1 centre) (built at H109), 1.0 Å into the Si from interface 1: O108, 3.3 Å from the defect's centre, with bonds to two Si", "HSE06": -0.01, "r²SCAN": -0.02, "PBEsol": -0.03}, {"member": "a dangling bond on Si, backed by three Si (built at H110), 0.9 Å into the Si from interface 2: O185, 3.3 Å from the defect's centre, with bonds to two Si", "HSE06": 0.01, "r²SCAN": 0.0, "PBEsol": -0.02}, {"member": "a dangling bond on Si, backed by two Si and one O (built at H111), 0.8 Å into the Si from interface 2: O154, 1.6 Å from the defect's centre, with bonds to two Si", "HSE06": -0.02, "r²SCAN": -0.01, "PBEsol": 0.0}], "agreement": {"margin": 0.1, "all methods": {"on_each_member's_sign": {"agree": 0, "disagree": 0, "too_close_to_tell": 4}, "on_each_pair's_order": {"agree": 0, "disagree": 0, "too_close_to_tell": 6}}, "r²SCAN against HSE06": {"on_each_member's_sign": {"agree": 0, "disagree": 0, "too_close_to_tell": 4}, "on_each_pair's_order": {"agree": 0, "disagree": 0, "too_close_to_tell": 6}, "mean_difference": -0.01, "mean_absolute_difference_as_percent_of_the_mean_size": null, "mean_absolute_difference_in_changes_between_members_as_percent_of_their_mean_size": null}, "PBEsol against HSE06": {"on_each_member's_sign": {"agree": 0, "disagree": 0, "too_close_to_tell": 3}, "on_each_pair's_order": {"agree": 0, "disagree": 0, "too_close_to_tell": 3}, "mean_difference": -0.01, "mean_absolute_difference_as_percent_of_the_mean_size": null, "mean_absolute_difference_in_changes_between_members_as_percent_of_their_mean_size": null}}}, {"quantity": "the change that the defect makes in an atom's O 1s binding energy, in eV, with the defect in charge +1", "methods_and_checks": ["XPS binding energies by ΔSCF in VASP 6.6.1, with plane waves to 420 eV and PAW potentials, in the screened hybrid HSE06, the meta-GGA r²SCAN and the GGA PBEsol, each self-consistent. A binding energy is the total energy with one core electron taken from one atom, less the ground state's, with the atoms held. The valence electrons relax about the hole. The hole is spherical and has no spin, and the other core electrons are frozen, so there are no multiplets, spin–orbit splittings, satellites or widths. The structures were relaxed beforehand in our DFT code's HSE06. The runs have the one k-point (¼, ¼, ¼). The electron leaves the cell, and the hole's periodic images are removed by this study's own solution of Komsa and Pasquarello's model, with the layers' calculated optical permittivities. That leaves a lone hole at its nearest interface, with the thick layer on each side going on for ever, and with any layer of under 8.5 Å between them as it is. No layer has free carriers. The defect has the lowest form that a search found near its site, from starts that were built by rule or proposed by learned potentials. It's named as it was built, and its bonds show what it became. Only a few of the added and near atoms have a hole. Most near ones were picked for a bond to an added atom or for the largest change of their potential in our DFT code, so they aren't typical. Each charge has the spin that a search for lower electronic states found in our DFT code, and keeps it with the hole. Of the charges that stayed at the defect, those given are up to three that HSE06 has lowest as the Fermi level crosses the gap of Si, with the one at its top, and the neutral one of a bare O vacancy. None under −4 was tried, and those over +4 only for some impurities and added protons. The defect's own images are removed by that model too, with static permittivities, and its cell is lined up with the clean stack at the far atoms. Each binding energy is calculated as a difference from the same line in a gas, and put on an absolute scale by the measured O 1s at 539.9 eV in H₂O (as given in Huang, J. Chem. Theory Comput., 20, 7990, 2024). A shift uses no measured value. The valence edge of Si is its bulk's, at the layer's middle in the clean stack, in each functional's own bands, and a crystal's includes spin–orbit coupling. Its distance from this cell's last filled level is our DFT code's, with r²SCAN's for PBEsol. A measurement from the Fermi level is higher by that level's height over the edge. Against measurements, this study's HSE06 values (r²SCAN's at metals) were off on average by 0.32 eV (28.4%) in 55 shifts of atoms at interfaces or defects (with the right sign in 50 of the 51 of 0.3 eV or more), 0.33 eV (12.1%) in 16 shifts between layers (with the right sign in 16 of the 16 of 0.3 eV or more) and 0.42 eV (42% of a typical shift of 1 eV) in 38 lines counted from another element's or from a metal's Fermi level. Our marks are 25% with nine right signs in ten for each of the first two groups, and 0.5 eV for the third. By those, the first misses. Without GeO₂'s values, whose miss led us to change Ge's PAW file, the first group was 0.29 eV (26.6%) off, and the first misses. 49 more measured values have no calculated one. A measured peak's assignment to a bonding is itself often inferred, and some were measured on another shell, as Ga's and Ge's 3d. Of the shifts in the first two groups, O's 12 were 0.50 eV (32.1%) off. As a test of the frozen core, HSE06's shifts between gas molecules were set against all-electron ΔSCF in PySCF: O 1s was, on average over 15 shifts, 0.02 eV (1%) off. Each value is one atom's, in one small model, and atoms of one bonding differ by a few tenths of an eV in a glass. The core is frozen but for the hole."], "members": [{"member": "a dangling bond on Si, backed by three Si (a model of the Pb1 centre) (built at H109), 1.4 Å into the Si from interface 1: O108, 3.3 Å from the defect's centre, with bonds to two Si", "HSE06": 0.47}, {"member": "a dangling bond on Si, backed by two Si and one O (built at H111), 1.0 Å into the Si from interface 2: O154, 1.6 Å from the defect's centre, with bonds to two Si", "HSE06": 0.92}]}]}